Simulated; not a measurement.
{"formula": "MnCo2AlC", "space_group": "P4/mmm", "property": "relaxed structure and formation energy", "method": {"name": "r²SCAN", "program": "dft", "known_error": "On magnetic metals in our tests, it missed measured formation enthalpies by 0.08 eV per atom and volumes by 2% on average. Its competing phases and elements may have used any of our builds. Put on one zero, their energies agreed within 0.13 meV per atom in nine of ten, but about one magnetic run in fifty ended in another state."}, "notes": ["A learned potential took the relaxation's first steps, and DFT finished it. No distortion of lower symmetry was looked for, except any that an order of spins or orbitals brings, so the crystal may be unstable against one.", "The hull is built from a list of measured and predicted phases of these elements, in the same method. Most of those were relaxed by a learned potential and then loosely by DFT, which in a few left the potential's cell as it was.", "In our tests the cohesive energies of 22 transition metals missed by 0.4 eV per atom on average, and a compound carries its elements' errors in proportion.", "The states at the Fermi level are averaged over about 0.1 eV.", "Our list of phases has no other structure of this formula, so none was compared.", "r²SCAN puts the magnetic metals Cr, Fe and Co too low in energy beside many of their compounds, so one that has been made can seem unstable, most of all where that element is among its competing phases. In our tests, the formation energies of CoSb, Co₂P, Zr₂Co, HfCo₂, FeGe, FeSi and Cr₃Si lay about 0.1 to 0.2 eV per atom above measured ones, but those of Pt's alloys with Cr or Fe (CrPt₃, FePt, FePt₃ and Fe₃Pt) lay about as far below.", "r²SCAN can give a metal moments that are too large, or that the real one lacks, and can choose the wrong order."], "caution": "Some of these results are doubtful; see the notes after them.", "values": {"formation_energy_eV_per_atom": -0.105, "energy_above_hull_meV_per_atom": 186, "cohesive_energy_eV_per_atom": 4.88, "band_gap_eV": 0.0, "states_at_fermi_level_per_eV_per_atom": 0.53, "unenhanced_sommerfeld_coefficient_mJ_per_K2_per_mol_of_atoms": 1.26, "density_g_per_cm3": 6.61, "volume_Å3_per_atom": 10.64, "magnetic_order": "antiferromagnetic", "kind_of_order_is_decided_in_this_method": false, "net_moment_μB_per_formula_unit": 0.0, "dimensions_of_bonding": 3, "is_polar": false, "nearest_neighbours_Å": {"Co–C": 1.88, "Mn–C": 1.88, "Mn–Al": 2.66}, "neighbours": {"Mn": "2 C at 1.88 Å (180° apart), 4 Al at 2.66 Å and 8 Co at 2.66 Å", "Co": "2 C at 1.88 Å (180° apart), 4 Co at 2.66 Å, 4 Mn at 2.66 Å and 4 Al at 2.66 Å", "Al": "4 Mn at 2.66 Å and 8 Co at 2.66 Å [cuboctahedron]", "C": "4 Co at 1.88 Å and 2 Mn at 1.88 Å [CCo₄Mn₂ octahedron]"}, "shortest_distances_of_other_pairs_Å": {"Mn–Mn": 3.76, "Al–Al": 3.76}, "lowest_mixture_of_other_formulas": [{"formula": "CoAl", "space_group": "Pm-3m", "share_of_atoms": 0.4, "formation_energy_eV_per_atom": -0.537, "structure_is_from": "the Materials Project"}, {"formula": "MnCo2", "space_group": "Cmmm", "share_of_atoms": 0.2, "formation_energy_eV_per_atom": -0.151, "structure_is_from": "our own calculations"}, {"formula": "Mn2Co", "space_group": "I4/mmm", "share_of_atoms": 0.2, "formation_energy_eV_per_atom": -0.227, "structure_is_from": "our own calculations"}, {"formula": "C", "share_of_atoms": 0.2}], "energy_above_that_mixture_meV_per_atom": 186}, "structure": {"cell": {"a": 3.756, "c": 3.768}, "sites": [["Mn", "1a", 0, 0, 0], ["Co", "2e", 0, 0.5, 0.5], ["Al", "1c", 0.5, 0.5, 0], ["C", "1b", 0, 0, 0.5]], "relaxed_in": "r²SCAN", "before_relaxation": {"source": "a calculated one from the Alexandria database", "space_group": "P4/mmm", "cell": {"a": 3.762, "c": 3.756}, "sites": [["Mn", "1a", 0, 0, 0], ["Co", "2e", 0, 0.5, 0.5], ["Al", "1c", 0.5, 0.5, 0], ["C", "1b", 0, 0, 0.5]]}}, "notes_on_the_results": {"notes": ["The formation energy is relative to antiferromagnetic δ-Mn (lower in r²SCAN than its usual form), ferromagnetic fcc Co (lower in r²SCAN than its usual form), fcc Al and graphite.", "The magnetic order is undecided, since the lowest states are too close to rank with confidence.", "In its magnetic order, a distortion strains the crystal by up to 1.0% and shifts atoms by up to 0.03 Å, which is averaged out in the structure that is given."]}, "run_times": {"relaxation_and_ground_state": ["The learned potential PET-OMat, first guess at the structure, which DFT may not use (5 atoms): 15 s on 4 vCPUs (AMD EPYC).", "r²SCAN single point, 17 runs: from 3 s (5 atoms, 864 k-points, light settings) to 34 s (10 atoms, 432 k-points, spin-polarised, light settings) on 4 vCPUs, summing to 3.8 min.", "r²SCAN single point, 5 runs (10 atoms, spin-polarised): from 4 s (432 k-points, light settings) to 22 s (784 k-points) on 16 vCPUs, summing to 67 s.", "r²SCAN relaxation (5 atoms, 686 k-points, spin-polarised, 7 steps): 12 s on 4 vCPUs (AMD EPYC).", "r²SCAN relaxation, 2 runs (10 atoms, spin-polarised, 6 steps): 8 s (7×7×7 k-mesh) and 19 s (350 k-points) on 16 vCPUs.", "r²SCAN single point (10 atoms, 384 k-points, spin-polarised, light settings): 31 s on 4 vCPUs (Intel Xeon).", "r²SCAN single point with band energies (10 atoms, 784 k-points, bands at 345 k-points, spin-polarised): 37 s on 16 vCPUs (Intel Xeon).", "Together these used 54 vCPU-minutes."]}}